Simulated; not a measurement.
{"formula": "CoAuS2", "space_group": "P2/c", "property": "band gap", "method": {"name": "HSE06, without phonons or spin–orbit coupling, but for the values that name the coupling", "program": "dft", "known_error": "In our tests on eight compounds of Cr, Fe, Co or Ni without moments, HSE06's gap was always wider than the measured one, by 0.5 to 2.3 eV, about as much as it lay above plain r²SCAN's."}, "notes": ["If this gap lies between the filled and the empty d levels of Co, HSE06 may overstate it, since in pyrite it sets such levels over 1 eV farther apart than GW does (Zhang and Jiang, 2021, Front. Chem. 9, 747972).", "HSE06's band edges were sought on its k-mesh, at points where the ground state's bands lie at or near their edges, and where its own levels pointed to a narrower gap. So a place that symmetry doesn't fix is usually taken from those bands, and is only rough.", "The change that spin–orbit coupling makes to the gap is from HSE06 made self-consistent with it.", "Coordinates of k are in the reciprocal axes of the conventional cell."], "structure": {"cell": {"a": 6.783, "b": 3.361, "c": 5.881, "beta": 97.93}, "sites": [["Co", "2e", 0, 0.249, 0.25], ["Au", "2b", 0.5, 0.5, 0], ["S", "4g", 0.1702, 0.2685, 0.9467]], "relaxed_in": "r²SCAN", "starting_structure": "a calculated one from the Alexandria database"}, "values": {"band_gap_eV": 0.75, "gap_type": "indirect, but nearly direct", "valence_top_at": "near k = (0, 0.33, 0)", "conduction_bottom_at": "zone-boundary point k = (0, 0.5, 0)", "least_direct_gap_eV": 0.78, "least_direct_gap_at": "zone-boundary point k = (0, 0.5, 0)", "band_gap_with_spin_orbit_eV": 0.67, "least_direct_gap_with_spin_orbit_eV": 0.69}, "ground_state": {"method": "r²SCAN", "program": "dft", "energy_above_hull_meV_per_atom": 68, "band_gap_eV": 0.17, "band_gap_with_spin_orbit_eV": 0.12, "magnetic_order": "none"}, "notes_on_the_results": {"notes": ["The coupling changes the ground state's gap by at most a third, and on average narrows its direct gaps by under a third of the least one, so the bands are taken not to be inverted by it.", "The remaining notes are on the crystal's structure and ground state.", "The crystal lies 68 meV per atom above another structure of this formula, one from OQMD in space group R-3m."]}, "run_times": {"this_property": ["HSE06 single point with band energies, 3 runs (8 atoms, 120 k-points): from 12 s (bands at 3 k-points) to 28 s (bands at 1 k-point) on 16 vCPUs, summing to 63 s.", "HSE06 single point (8 atoms, 120 k-points): 21 s on 16 vCPUs (Intel Xeon).", "HSE06+SOC single point with band energies, 2 runs (8 atoms, 120 k-points): 3.0 min (bands at 5 k-points) and 3.2 min (bands at 1 k-point) on 16 vCPUs (Intel Xeon).", "Together these used 2.0 vCPU-hours."]}}